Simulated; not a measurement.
{"property": "migration barrier of a dopant or an impurity", "host": "CdTe", "host_structure": "zinc-blende", "guest": "Sb", "defect": "interstitial Sb", "charge": 1, "unpaired_electrons": 0, "choice_of_charge": "A rough first look in r²SCAN tried the charges +3, +1, 0 and −1. This one was taken as the lowest of those over part of the gap. It needn't be the stable one at a given Fermi level.", "definition": "The highest point of the lowest path that was found on which the guest can travel without end in at least one direction, counted from the defect's lowest form (a form is a relaxed local minimum), at a fixed charge and spin. As for diffusion in equilibrium, the path needn't pass through that form, though a guest that starts there has to get out of it first. The guest may take a host atom's site while that atom stays beside it (within 3.3 Å for the lowest form, unless the path has a lower one, and about 4.7 Å on the way, or 0.3 Å more in the larger cell). It leaves out the energy to form the defect, and any trapping at others.", "method": "Plane-wave PAW DFT in our DFT code, on the host's r²SCAN lattice, with the supercell fixed and all atoms free. Forms were relaxed from many starts and joined by climbing-image elastic bands, in r²SCAN at 420 eV, in 64 sites with 2×2×2 k-points. The search then went on from its low forms and hops in 128 sites with one mean-value k-point. In all it took 118 relaxations and 97 bands in r²SCAN. r²SCAN's barrier is from single points on the deciding structures, at 520 eV with 2×2×2 k-points. HSE06's adds to each of those the change from r²SCAN to HSE06 in the 64-site cell, where both relaxed the forms and the bands. HSE06 had no search of its own. The barrier has no spin polarisation. Single points at 420 eV, with the searches' k-points, then tested the lowest form and the highest saddle against r²SCAN's triplet and, if that lay under 2.5 eV above, against a start with opposite spins. Warnings about magnetism can come from those. Some of them gave no result. A charged cell has a uniform background, and no correction, which would nearly cancel in a barrier. There is no zero-point, thermal, spin–orbit or added dispersion term.", "known_errors": "Against measured barriers of interstitials, r²SCAN missed 13 in covalent semiconductors, mostly silicon, by 0.11 eV on average (at worst 0.75 too low); 5 of H, Li and He in TiO₂, SnO₂ and In₂O₃ by 0.42 eV on average (at worst 1.15 too low); and 10 loosely measured ones, most in nitrides, by 0.43 eV on average (at worst 1.15 too low). HSE06 did about as well. None was of a halogen or in HfO₂, ZrO₂ or Al₂O₃, and a measured barrier can include trapping or be along a harder direction. The search can miss a lower form or path. A second one, with other random starts and twice the effort, moved 3 of 97 barriers by over 0.1 eV. VASP, on the same structures, came within 0.02 eV of 18 r²SCAN barriers of closed-shell defects in hosts with a gap, on average, and 0.11 at worst.", "doubts": ["Some of these results are doubtful; see the notes after them."], "migration_barrier_eV": {"r2SCAN": 0.55, "HSE06": 0.55}, "r2SCAN_barrier_is_for_travel": "in all three dimensions, to within about 0.05 eV", "directions": {"about": "These are r²SCAN's as relaxed, and those by extent count from form A. Directions and planes are in the conventional cell, and stand for their equivalents, which together may span more dimensions than one path does. All but the lowest had a lighter search, and so are upper bounds.", "r2SCAN_barriers_by_extent_of_travel_eV": {"in all three dimensions": 0.52}}, "path": {"about": "Structures and energies here are r²SCAN's as relaxed, before the final single points, and energies count from form A. A letter stands for all of a form's copies by symmetry, and a hop may be taken either way. Up to five of the lowest forms are listed, with those on the path. Other atoms than those named may lie well off their sites.", "forms": {"A": {"r2SCAN_energy_eV": 0.0, "is": "Sb between the sites. Nearest to the guest are 1 Cd at 2.71 Å and 2 Te at 2.85 Å."}, "B": {"r2SCAN_energy_eV": 0.07, "is": "Sb between the sites. Nearest to the guest are 1 Cd at 2.62 Å and 3 Te at 3.00 to 3.02 Å."}, "C": {"r2SCAN_energy_eV": 0.18, "is": "Sb 0.7 Å from a site of Cd, with a displaced Cd atom 2.8 Å from it. Nearest to the guest are 1 Cd at 2.75 Å and 3 Te at 2.99 to 3.01 Å."}, "D": {"r2SCAN_energy_eV": 0.36, "is": "Sb between the sites. Nearest to the guest are 1 Cd at 2.76 Å, 2 Te at 2.90 to 2.91 Å, 1 Te at 3.20 Å and 2 Cd at 3.29 to 3.30 Å."}, "E": {"r2SCAN_energy_eV": 0.37, "is": "Sb between the sites. Nearest to the guest are 1 Cd at 2.78 Å, 1 Te at 2.83 Å, 2 Te at 3.08 to 3.12 Å, 1 Cd at 3.24 Å and 1 Cd at 3.46 Å."}}, "hops": [{"hop": 1, "between": ["A", "A"], "largest_moves": "Sb by 2.3 Å", "r2SCAN_energies_along_it_eV": [0.03, 0.36, 0.45, 0.55, 0.44, 0.4, 0.0], "is_the_highest": true}, {"hop": 2, "between": ["A", "A"], "largest_moves": "Sb by 1.9 Å, Cd by 1.1 Å and Cd by 1.1 Å", "r2SCAN_energies_along_it_eV": [0.03, 0.15, 0.41, 0.38, 0.36, 0.06, 0.0]}], "a_sequence_of_hops_that_repeats": [1, 2], "at_the_highest_saddle": "Nearest to the guest are 1 Te at 2.74 Å, 1 Cd at 2.78 Å, 2 Te at 3.32 to 3.38 Å and 2 Cd at 3.33 Å."}, "r2SCAN_as_relaxed_by_sites_in_the_supercell_eV": {"64": 0.55, "128": 0.52, "64, for the larger cell's form and saddle": 0.55}, "structures": {"about": "The cells are the host's r²SCAN ones. The atoms are those within 4.5 Å of the guest, in Å from it, as r²SCAN relaxed them. The saddle needn't lie beside the lowest form.", "space_group": "F-43m (216)", "conventional_cell_ang": [[6.557, 0.0, 0.0], [0.0, 6.557, 0.0], [0.0, 0.0, 6.557]], "supercell_ang": [[0.0, 13.115, 13.115], [13.115, 0.0, 13.115], [13.115, 13.115, 0.0]], "lowest_form": ["Sb 0.00 0.00 0.00", "Cd 2.47 -0.79 0.78", "Te -0.84 -2.57 -0.91", "Te -0.84 0.91 2.57", "Cd 1.17 2.39 -2.38", "Cd -2.34 2.61 0.78", "Cd -2.35 -0.77 -2.60", "Te 3.40 1.10 -1.09", "Te -3.88 0.85 -0.85", "Te -0.49 0.80 -4.07", "Te -0.49 4.07 -0.79"], "highest_saddle": ["Sb 0.00 0.00 0.00", "Te 1.90 0.35 1.94", "Cd -0.62 2.63 -0.63", "Te 1.15 -2.22 -2.18", "Cd 3.15 -0.91 -0.54", "Cd -0.58 -0.92 3.15", "Te -2.23 -2.25 1.18", "Te -2.40 1.02 -2.36", "Cd -0.50 -3.86 -0.47", "Cd -0.62 -0.60 -3.86", "Cd -3.88 -0.61 -0.58"]}, "notes_on_the_results": {"doubts": ["The search reached its limit of time before it had tried every likely hop, so a lower path is likelier than usual."]}, "warnings_in_any_run_including_those_set_aside": {"cutoff_below_recommended": "The cutoff of 420 eV is below the recommended 500 eV.", "barrier_in_doubt": "The path is highest at an end point, so it has no barrier, to the accuracy of force_tolerance.", "neb_end_point": "The last end point has a residual force of 0.249 eV/Å, so the barrier from this end point is underestimated.", "lost_moment": "An atom or the cell lost its initial magnetic moment."}, "run_times": ["a first look at one charge, with several r²SCAN relaxations side by side, in our DFT code (65 atoms): 1,926 s on 16 vCPUs (AMD EPYC).", "a stretch of the search, which is many r²SCAN relaxations and elastic bands, in our DFT code, 16 runs (65 to 129 atoms): 773 to 7,328 s each on 16 vCPUs (AMD EPYC).", "r²SCAN single point, in our DFT code, 2 runs (65 atoms): 139 to 142 s each on 16 vCPUs (AMD EPYC).", "r²SCAN single point, at the higher cutoff and on the finer mesh, in our DFT code, 8 runs (129 atoms): 250 to 604 s each on 16 vCPUs (AMD EPYC, Intel Xeon).", "relaxations in r²SCAN and then in HSE06, in our DFT code, 3 runs (65 atoms): 939 to 1,138 s each on 16 vCPUs (Intel Xeon).", "elastic bands in r²SCAN and then in HSE06, with their ends' relaxations, in our DFT code, 5 runs (65 atoms): 1,867 to 2,784 s each on 32 vCPUs (AMD EPYC, Intel Xeon).", "HSE06 single point, in our DFT code (65 atoms): 579 s on 16 vCPUs (AMD EPYC).", "r²SCAN single points that test a closed shell against spin-polarised states, in our DFT code (129 atoms): 1,645 s on 16 vCPUs (Intel Xeon).", "r²SCAN and HSE06 single points that test a closed shell against spin-polarised states, in our DFT code, 2 runs (65 atoms): 2,669 to 6,663 s each on 16 vCPUs (AMD EPYC, Intel Xeon).", "r²SCAN and HSE06 single points that test a closed shell against spin-polarised states, in our DFT code, 4 runs (65 atoms): 4,457 to 6,098 s each on 32 vCPUs (Intel Xeon)."]}